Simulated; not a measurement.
{"property": "binding energies and charge levels of a defect pair", "host": "4H-SiC", "formula": "SiC", "space_group": "P6_3mc", "defect": "B on a site of Si next to F on a site of C", "symbol": "B_Si–F_C", "method": "The defects' values and the gaps are calculated by DFT, and not measured. The main ones are the hybrid HSE06's, with r²SCAN's beside them where those were obtained. The program is the DFT code, a plane-wave PAW code, at 420 eV, with one mean-value k-point in each supercell. In every functional the cell is held at r²SCAN's lattice, and the host's sites and the distances between them are r²SCAN's. At each charge r²SCAN relaxed many starts in the small cell (sites, bonds made or broken, spins and random moves), and the best of those in the main cell. HSE06 then relaxed the best few at the charges that might be stable, with further starts where a carrier might settle on one atom. In the main cell the lowest states' energies add r²SCAN's change from that k-point to a 2×2×2 mesh. Charged cells have Kumagai and Oba's correction (Phys. Rev. B 89, 195205), by our own code, with the static permittivity. Band edges are the perfect crystal's in the same functional, a hybrid's from a coarse mesh plus r²SCAN's change to a fine one, and they aren't shifted to the measured gap. As a check of the size, r²SCAN's lowest structures were relaxed again in the large cell. There is no spin–orbit coupling, dispersion term or vibrational energy. Each run's spin is collinear and fixed. Open shells with no net spin were tried only on dangling bonds in a covalent crystal, or where some moments had turned over by themselves. Holes on separate anions were mostly tried only with parallel spins, so their net spin is undecided.", "known_error": "Against 60 measured levels of pairs, most of them in Si and none a deep one in an oxide, this method's HSE06 missed by 0.09 eV on average and by at most 0.42, so close levels or spins may be in the wrong order, and 14 of the 60 came out metastable or at or beyond a band's edge. Against 18 measured binding energies HSE06 missed by 0.21 eV on average and by at most 0.74, nearly always binding too strongly. Other functionals' values weren't checked against measurements. Levels in wide-gap oxides and nitrides are probably less sure, since they move with the share of exact exchange. The large cell moved about 95% of r²SCAN's levels and bindings by 0.09 eV or less, though it tends to move a layered host's further. Searching 61 defects again, with three times the random moves, found a lower state in HSE06 for 5 of them, by 0.2 to 0.5 eV, and at 7 of 183 stable charges.", "definitions": "The two parts are nearest neighbours of their kinds of site, and an interstitial lies beside its partner or on an atom beside it. A binding energy is the separate parts' energy less the pair's, so it's positive where they attract. At a fixed charge the parts share it in the cheapest way that their counted states allow, which may leave a hole (h⁺) or an electron (e⁻) to the crystal. At a given Fermi level each has its own stable charge, and electrons come and go at that level. A neutral defect is the lowest of its neutral state and its charged ones with their carriers given to the crystal, at the band's edge or self-trapped. Each charge has the lowest sites, shape and spin that were found for it, so a level may join states on unlike sites. Levels are thermodynamic. Stable charges, structures and unlabelled values are HSE06's. A level at or just beyond an edge is of a localised state, and may lie inside the real gap, above all where HSE06's is too narrow. Another functional's values are for the same charges, from its own valence band, and may lie outside its own gap. They're left out where no such state was obtained in it, or its lowest isn't counted. A state isn't counted if a carrier has over 30% of its weight spread on the far half of the atoms, so shallow, hydrogen-like levels are missing, and such a donor or acceptor shows as charged across the gap. Nor is one in which the host breaks down at an extreme charge, by joining its anions with more holes than the parts bring or by further atoms leaving their sites, though most that have a milder charge's shape do count, as do most pairs with v_O at +2. Such states weren't searched in full. A state's energy is its cell's less the perfect cell's, with its electrons exchanged at the valence band's top and no reservoir for its atoms. Its nearest atoms are in Å from its middle. An atom's moment is the spin in its share of the cell, which can be a neighbour's dangling bond's. A small v is a vacancy.", "notes_with_values_in_HSE06_unless_they_name_another_method": [], "band_gap_eV": {"HSE06": 3.14, "r2SCAN": 2.6}, "binding_energies": {"at_fixed_charge": [{"reaction": "B_Si(-1) + F_C(+3) → B_Si–F_C(+2)", "binding_eV": {"HSE06": 3.08, "r2SCAN": 3.07, "r2SCAN_in_the_large_cell": 3.03}}, {"reaction": "B_Si(-1) + F_C(+1) → B_Si–F_C(0)", "binding_eV": {"HSE06": 1.77, "r2SCAN": 1.78, "r2SCAN_in_the_large_cell": 1.76}}], "by_fermi_level_in_HSE06": [{"fermi_level": "the valence band's top", "reaction": "B_Si(0) + F_C(+3) + e⁻ → B_Si–F_C(+2)", "binding_eV": {"HSE06": 2.78}}, {"fermi_level": "mid-gap", "reaction": "B_Si(-1) + F_C(+1) → B_Si–F_C(+2) + 2 e⁻", "binding_eV": {"HSE06": 2.16}}, {"fermi_level": "the conduction band's bottom", "reaction": "B_Si(-1) + F_C(-1) → B_Si–F_C(0) + 2 e⁻", "binding_eV": {"HSE06": 1.37}}], "between_neutral_defects_in_HSE06": {"binding_eV": {"HSE06": 4.34}, "with_their_carriers_in_the_crystal": []}, "further_apart_in_r2SCAN": {"charge": 2, "about": "Some pairings beyond nearest neighbours, on the nearest pair's kinds of site, each relaxed once at its spin, with no search. A negative energy means that it's bound more strongly.", "pairings": [{"sites_apart_Å": 3.61, "energy_above_the_nearest_pair_eV": {"r2SCAN": 1.83}}]}}, "stable_charges_in_HSE06": [2, 0], "charge_transition_levels": [{"transition": "(+2/0)", "above_valence_band_eV": {"HSE06": 1.76, "r2SCAN": 1.35, "r2SCAN_in_the_large_cell": 1.35}, "below_conduction_band_in_HSE06_eV": 1.38}], "levels_of_metastable_charges_between": [{"transition": "(+2/+1)", "above_valence_band_eV": {"HSE06": 1.77, "r2SCAN": 1.31, "r2SCAN_in_the_large_cell": 1.32}, "below_conduction_band_in_HSE06_eV": 1.37}, {"transition": "(+1/0)", "above_valence_band_eV": {"HSE06": 1.76, "r2SCAN": 1.39, "r2SCAN_in_the_large_cell": 1.38}, "below_conduction_band_in_HSE06_eV": 1.38}], "parts_alone": {"B_Si": {"stable_charges_in_HSE06": [0, -1], "charge_transition_levels": [{"transition": "(0/-1)", "above_valence_band_eV": {"HSE06": 0.29}, "below_conduction_band_in_HSE06_eV": 2.85}], "levels_at_or_just_beyond_an_edge_in_HSE06": [{"transition": "(+1/0)", "above_valence_band_eV": {"HSE06": -0.08}, "below_conduction_band_in_HSE06_eV": 3.22}]}, "F_C": {"stable_charges_in_HSE06": [3, 1, 0, -1], "charge_transition_levels": [{"transition": "(+3/+1)", "above_valence_band_eV": {"HSE06": 1.11, "r2SCAN": 0.71, "r2SCAN_in_the_large_cell": 0.71}, "below_conduction_band_in_HSE06_eV": 2.03}, {"transition": "(+1/0)", "above_valence_band_eV": {"HSE06": 2.86, "r2SCAN": 2.4, "r2SCAN_in_the_large_cell": 2.4}, "below_conduction_band_in_HSE06_eV": 0.28}, {"transition": "(0/-1)", "above_valence_band_eV": {"HSE06": 3.02, "r2SCAN": 2.59, "r2SCAN_in_the_large_cell": 2.54}, "below_conduction_band_in_HSE06_eV": 0.12}], "levels_of_metastable_charges_between": [{"transition": "(+3/+2)", "above_valence_band_eV": {"HSE06": 1.21, "r2SCAN": 0.76, "r2SCAN_in_the_large_cell": 0.75}, "below_conduction_band_in_HSE06_eV": 1.93}, {"transition": "(+2/+1)", "above_valence_band_eV": {"HSE06": 1.01, "r2SCAN": 0.67, "r2SCAN_in_the_large_cell": 0.67}, "below_conduction_band_in_HSE06_eV": 2.13}]}}, "states": [{"method": "HSE06, with r²SCAN's change to the finer mesh in its energy", "charge": 2, "stable_for_fermi_levels_eV": [0.0, 1.76], "net_spin_μB": 0, "structure": "One B lies 0.49 Å from a 4-fold site of Si, with 3 C at 1.63 Å. One F lies 0.32 Å from a 4-fold site of C, with 3 Si at 1.92 to 2.34 Å. Those two atoms are 2.65 Å apart.", "energy_eV": {"HSE06": -76.419}, "of_which_Kumagai_Oba_correction_eV": 0.503, "nearest_atoms": ["B 0.00 1.27 0.36", "F 0.00 -1.27 -0.36", "C 1.41 1.67 -0.37", "C -1.40 1.67 -0.37", "C 0.00 0.86 1.94", "Si -1.68 -1.98 0.26", "Si 1.70 -1.98 0.26", "Si 0.00 -0.97 -2.68"], "next_state_found": {"method": "HSE06, with r²SCAN's change to the finer mesh in its energy", "higher_by_eV": {"HSE06": 0.27}, "net_spin_μB": 0, "structure": "One B lies 0.49 Å from a 4-fold site of Si, with 3 C at 1.63 Å. One F lies 0.30 Å from a 4-fold site of C, with 3 Si at 1.93 to 2.35 Å. Those two atoms are 2.62 Å apart."}}, {"method": "HSE06, with r²SCAN's change to the finer mesh in its energy", "charge": 1, "stable_for_fermi_levels_eV": null, "net_spin_μB": 1, "structure": "One F lies 0.52 Å from a 4-fold site of C, with 2 Si at 1.83 to 1.84 Å. One B lies 0.47 Å from a 4-fold site of Si, with 3 C at 1.63 to 1.64 Å. Those two atoms are 2.60 Å apart. Its largest moments, in μB, are 0.41 on Si and 0.11 on F.", "energy_eV": {"HSE06": -74.653}, "of_which_Kumagai_Oba_correction_eV": 0.095}, {"method": "HSE06, with r²SCAN's change to the finer mesh in its energy", "charge": 0, "stable_for_fermi_levels_eV": [1.76, 3.14], "net_spin_μB": 0, "structure": "One F lies 0.78 Å from a 4-fold site of C, with 1 Si at 1.63 Å. One B lies 0.48 Å from a 4-fold site of Si, with 3 C at 1.63 to 1.66 Å. Those two atoms are 2.24 Å apart.", "energy_eV": {"HSE06": -72.891}, "of_which_Kumagai_Oba_correction_eV": 0, "nearest_atoms": ["F 0.76 -0.44 -0.69", "B -0.76 0.44 0.69", "Si 1.11 -0.64 -2.27", "C -0.42 1.87 -0.02", "C -1.84 -0.56 -0.02", "C -0.41 0.24 2.30", "Si 1.34 -2.38 0.65", "Si 2.74 0.03 0.65", "C -0.41 -1.57 -2.68", "C 1.16 1.15 -2.68"], "next_state_found": {"method": "HSE06, with r²SCAN's change to the finer mesh in its energy", "higher_by_eV": {"HSE06": 0.11}, "net_spin_μB": 0, "structure": "One F lies 0.78 Å from a 4-fold site of C, with 1 Si at 1.63 Å. One B lies 0.49 Å from a 4-fold site of Si, with 3 C at 1.64 to 1.65 Å. Those two atoms are 2.19 Å apart."}}, {"method": "HSE06, with r²SCAN's change to the finer mesh in its energy", "charge": -1, "stable_for_fermi_levels_eV": null, "net_spin_μB": 1, "structure": "One F lies 0.78 Å from a 4-fold site of C, with 1 Si at 1.62 Å. One B lies 0.60 Å from a 4-fold site of Si, with 3 C at 1.65 to 1.67 Å. Those two atoms are 2.40 Å apart. Its largest moments, in μB, are 0.34 on B.", "energy_eV": {"HSE06": -69.538}, "of_which_Kumagai_Oba_correction_eV": 0.226}, {"method": "HSE06, with r²SCAN's change to the finer mesh in its energy", "charge": -2, "stable_for_fermi_levels_eV": null, "net_spin_μB": 0, "structure": "One F lies 0.90 Å from a 4-fold site of C, with 1 B at 1.42 Å, 3 Si at 2.12 to 2.43 Å and 3 C at 2.39 to 2.41 Å. One B lies 0.42 Å from a 4-fold site of Si, with 1 F at 1.42 Å and 3 C at 1.69 to 1.72 Å. Those two atoms are 1.42 Å apart. Of the host's other atoms, these have drawn together: Si–Si from 3.08 to 2.58 Å.", "energy_eV": {"HSE06": -66.248}, "of_which_Kumagai_Oba_correction_eV": 0.743}], "search": {"charges_tried": [-4, -3, -2, -1, 0, 1, 2, 3, 4], "r2SCAN_relaxations_in_the_small_cell": 431, "r2SCAN_relaxations_in_the_main_cell": 58, "HSE06_relaxations": 26}, "host_crystal": {"lattice": "relaxed in r²SCAN", "primitive_cell_Å": ["3.0775 0.0000 0.0000", "-1.5388 2.6652 0.0000", "0.0000 0.0000 10.0765"], "atoms_Å": ["Si 0.0000 0.0000 10.0762", "Si 0.0000 0.0000 5.0380", "Si 0.0000 1.7768 2.5194", "Si 1.5388 0.8884 7.5577", "C 0.0000 0.0000 1.8885", "C 0.0000 0.0000 6.9268", "C 0.0000 1.7768 4.4143", "C 1.5388 0.8884 9.4526"], "static_permittivity_in_r2SCAN_xx_yy_zz": [9.7, 9.7, 10.4], "supercells": {"small": {"atoms": 96, "nearest_image_Å": 10.7}, "main": {"atoms": 160, "nearest_image_Å": 12.3, "matrix": [[0, 4, 0], [2, -1, -1], [-5, -2, 0]], "k_point": [0.188, 0.145, 0.25]}, "large": {"atoms": 320, "nearest_image_Å": 15.9}}}, "run_times": ["search of many r²SCAN relaxations, four at a time, in the small cell, 14 runs (96 atoms): 379 to 973 s each on 16 vCPUs (AMD EPYC, Intel Xeon).", "r²SCAN relaxation, in the main cell, 60 runs: 28 to 151 s each on 8 vCPUs (AMD EPYC).", "HSE06 band edges, in the primitive cell (8 atoms): 8 s on 32 vCPUs (AMD EPYC).", "r²SCAN band edges, in the primitive cell, 2 runs (8 atoms): 6 to 10 s each on 32 vCPUs (AMD EPYC).", "HSE06 relaxation, in the main cell, 27 runs: 5 to 13 s each on one H100.", "r²SCAN single point, in the main cell on 2×2×2 k-points, 38 runs: 25 to 89 s each on 16 vCPUs (AMD EPYC).", "r²SCAN single point, in the main cell, 14 runs: 21 to 64 s each on 8 vCPUs (AMD EPYC, Intel Xeon).", "r²SCAN relaxation, in the large cell: 31 s on 32 vCPUs (AMD EPYC).", "r²SCAN relaxation, in the large cell, 3 runs: 5 to 7 s each on one H100."]}